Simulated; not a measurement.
{"step": "RuI2* → RuI* + I*", "face": "CsCl-type RuSi(110)", "about": "Part of a network of reactions for the thermal atomic layer deposition of RuSi on itself. The slab was cut from the crystal at rev-vdW-DF2's lattice (a = 2.931 Å), and is 6.3 Å thick, with its lowest 50% of atoms held and Ru and Si outermost. In rev-vdW-DF2 it had the lowest surface energy of 8 endings of 5 low-index faces that aren't polar, each in its smallest cell, at chemical potentials midway between those of the film's equilibria with its two neighbouring solids. In rev-vdW-DF2's tests of this slab with Cl, CO and an adatom, a finer k-mesh than the energies' moved an energy of adsorption by up to 0.03 eV (1.5%), a wider cell (where the site was the same) by 0.02 eV (1.1%), and more held layers by 0.04 eV (2.2%), where the percentages are of those energies' mean size. The film is taken to be this form of the crystal, though it may grow in another, or be amorphous.", "method": "Plane-wave PAW DFT in our DFT code. rev-vdW-DF2 made the structures and vibrations, from starts that learned potentials proposed, and r²SCAN+rVV10, optB88-vdW and RPBE are single points on those structures. optB88-vdW is close kin to rev-vdW-DF2, so their agreement shows little, and RPBE has no dispersion, so it binds large fragments too weakly. A star marks what is adsorbed. Each fragment is alone in its cell on a clean face, where a film that grows is crowded and rough. Energies are electronic, with no zero-point energy unless they say so. The slab is Ru32Si32, with its lowest 32 atoms held, in a cell of 0.97 nm² by 22.5 Å, with a dipole correction. Its k-mesh is 2×2 shifted for structures and 3×3 for energies, which are extrapolated from a Gaussian smearing of 0.2 eV. Each energy had a search for lower electronic states. rev-vdW-DF2's also tested for a magnet, and the other methods have spin only where it found one. Wavenumbers are with the slab held still, so by the reduced mass the stretch of a bond to one of its atoms is too low, by up to about half where that atom is much the lighter. Reactants and products are each at their lowest found, and apart, from runs that aren't among those timed here. Atoms count as bonded within 1.22 times the sum of their covalent radii plus 0.1 Å, and hollows of different stacking aren't told apart.", "search": "The learned potential PET-MAD began 18 scans and 40 guesses with the bonds half made, and refined the lowest, which it also tried at 24 other places. Another learned potential climbed from 32 copies of the lowest tops. DFT tried 4 of the lowest paths, and a lower one may exist. Moves between sites and conformers are taken to be faster than the step. One calculator jumped between all these structures, which is the likely cause of any warning on its trajectory's energy.", "known_errors": ["Against 15 barriers of small molecules on Ru, Rh, Ir and NiAl, derived from measurements (three are those of functionals that match molecular beams, one of them RPBE), the mean absolute error was 0.41 eV (46% of the mean size) in rev-vdW-DF2, 0.50 (55%) in r²SCAN+rVV10, 0.35 (39%) in optB88-vdW and 0.16 (18%) in RPBE. On average rev-vdW-DF2 put the 7 from the gas 0.56 eV (77%) too low, the 5 splittings on the surface 0.29 eV (31%) too low and the 3 recombinations 0.28 eV (22%) too high. In rev-vdW-DF2, 29 differences between them of over 0.2 eV (0.87 on average) were 58% off, and 86% had the right sign. So rev-vdW-DF2 missed our pass mark (0.2 eV and 25%, with differences under 50% off and 85% right in sign). RPBE met it. Trends between faces are barely tested. No measured case had a halogen, a precursor or a large ligand, or was on Mo or a silicide.", "In all 26 whole reactions that were checked against tabulated enthalpies (of metal halides, carbonyls and RuO₄), all four methods put the way from the gaseous precursor to the film too far uphill, by a mean 1.6 to 1.9 eV a molecule (47% to 57% of the mean size). Their spread doesn't show this error, and how it's shared among the steps is unknown.", "A random 162 steps were searched again on PET-MAD alone, about three times as hard and from another seed. In rev-vdW-DF2 its top was over 0.1 eV lower (about 14% of a typical barrier) in 24, and that much higher in 11. Only 10 of the lower ones were converged saddles that lead to the products, and those were at most 0.5 eV lower.", "As a test of the program alone, VASP made r²SCAN+rVV10 single points on the same structures for 1099 steps of smaller fragments without spin. Its barriers differed from our DFT code's by a mean 0.004 eV (0.6% of their mean size), and by at most 0.03."], "outcome": "The top is a saddle that was converged on DFT's forces, with a negative curvature along its mode. DFT relaxations from its two sides gave the structures before and after it. Those could stop at 0.05 eV/Å, so either may be a shelf and no true minimum.", "top_above_the_reactants_eV": {"rev-vdW-DF2": 0.63, "r²SCAN+rVV10": 0.55, "optB88-vdW": 0.62, "RPBE": 0.62, "range": "0.08 eV, 13% of their mean size (0.08 eV without RPBE)"}, "reaction_energy_eV": {"rev-vdW-DF2": 0.5, "r²SCAN+rVV10": 0.43, "optB88-vdW": 0.49, "RPBE": 0.47, "range": "0.07 eV, 15% of their mean size (0.07 eV without RPBE)", "signs": "agree"}, "rates": {"about": "By transition-state theory, at kT/h over the highest in free energy of the top and the two sides, with no tunnelling, diffusion or count of equivalent paths. Where two fragments meet, a constant is per site, and is to be multiplied by both coverages. The adsorbate's atoms vibrate harmonically on a rigid slab, with imaginary modes and those under 50 cm⁻¹ raised to that, which understates the entropy of what is loosely bound.", "°C": [200, 300, 400], "forward": {"rev-vdW-DF2_zero_point_change_to_the_top_eV": -0.01, "rev-vdW-DF2_prefactor_over_the_top_at_300_°C_per_s": "3.9e+12", "log10_rate_constant_per_s": {"rev-vdW-DF2": [6.0, 7.2, 8.0], "r²SCAN+rVV10": [6.8, 7.8, 8.5], "optB88-vdW": [6.1, 7.2, 8.0], "RPBE": [6.1, 7.2, 8.1], "range": [0.8, 0.6, 0.5], "range_without_RPBE": [0.8, 0.6, 0.5]}}, "backward": {"rev-vdW-DF2_zero_point_change_to_the_top_eV": 0.0, "rev-vdW-DF2_prefactor_over_the_top_at_300_°C_per_s": "1.5e+12", "log10_rate_constant_per_s": {"rev-vdW-DF2": [10.8, 11.0, 11.2], "r²SCAN+rVV10": [10.8, 11.1, 11.2], "optB88-vdW": [10.8, 11.0, 11.2], "RPBE": [10.6, 10.9, 11.1], "range": [0.2, 0.2, 0.1], "range_without_RPBE": [0.0, 0.1, 0.0]}}}, "in_rev-vdW-DF2": {"apart": {"RuI2*": "Ru to 2 Ru and 2 Si; I to 1 Ru (×2)", "RuI*": "Ru to 2 Ru and 2 Si; I to 1 Ru", "I*": "I to 2 Ru"}, "along_the_path": {"before": {"eV_against_the_top_on_the_structures_mesh": -0.34, "parting_Ru1–I3_Å": 2.77, "bonded": "Ru to 2 Ru and 2 Si; I to 1 Ru and 1 Si (×2)"}, "top": {"eV_against_the_top_on_the_structures_mesh": 0.0, "parting_Ru1–I3_Å": 3.94, "bonded": "Ru to 2 Ru and 2 Si; I to 1 Ru (×2)"}, "after": {"eV_against_the_top_on_the_structures_mesh": -0.19, "parting_Ru1–I3_Å": 5.02, "bonded": "Ru to 2 Ru and 2 Si; I to 1 Ru; I to 2 Ru"}}, "at_the_top": {"bonds_to_the_slab_Å": {"Ru1–Si(s)": [2.27, 2.28], "Ru1–Ru(s)": [2.68, 2.78], "I2–Ru(s)": [2.84], "I3–Ru(s)": [2.73]}, "own_bonds_Å": {"Ru1–I2": 2.71}, "bader_charge_e": -1.03, "bader_charges_e": {"Ru1": -0.54, "I2": -0.19, "I3": -0.3}, "work_function_eV": {"clean": 5.14, "with_it": 5.14}, "d_band_centre_of_the_bonded_atoms_when_clean_eV": -1.33, "moment_of_the_cell_μB": 0.7, "largest_move_of_a_slab_atom_Å": 0.18, "wavenumbers_cm-1": "30i 28 30 57 88 117 129 174 197", "structure_Å": "Ru1 0.00 0.00 1.57; I2 -0.42 2.49 2.55; I3 -3.39 -1.73 2.57; Si(s) 0.91 1.26 -0.08; Si(s) -1.05 -1.31 0.02; Ru(s) 1.68 -1.23 -0.12; Ru(s) -1.84 1.21 -0.12; Ru(s) -0.13 3.56 -0.07; Ru(s) -3.53 -1.24 -0.11"}}, "run_times": ["a search for a fragment's poses with the learned potential PET-MAD (67 atoms): 191 s on 16 vCPUs (AMD EPYC).", "a search for a step's saddles with the learned potential PET-MAD (67 atoms): 336 s on 16 vCPUs (AMD EPYC).", "rev-vdW-DF2 search for a saddle and its ends in our DFT code, with the learned potential PET-MAD choosing the steps, 2 runs (67 atoms): 423 to 923 s each on 16 vCPUs (AMD EPYC).", "rev-vdW-DF2 relaxation of a slab in our DFT code (64 atoms): 22 s on 16 vCPUs (AMD EPYC).", "rev-vdW-DF2 single point on a slab in our DFT code, with a search for lower electronic states, 3 runs (64 to 67 atoms): 13 to 207 s each on 16 vCPUs (AMD EPYC).", "r²SCAN+rVV10 single point on a slab in our DFT code, with a search for lower electronic states, 2 runs (64 to 67 atoms): 57 to 261 s each on 16 vCPUs (AMD EPYC).", "optB88-vdW single point on a slab in our DFT code, with a search for lower electronic states, 2 runs (64 to 67 atoms): 25 to 193 s each on 16 vCPUs (AMD EPYC).", "RPBE single point on a slab in our DFT code, with a search for lower electronic states, 2 runs (64 to 67 atoms): 15 to 100 s each on 16 vCPUs (AMD EPYC).", "searches for saddles and their ends with a learned potential, and not DFT (67 atoms): 17 s on one shared H100.", "rev-vdW-DF2 force constants of an adsorbate by finite differences in our DFT code (67 atoms): 445 s on 16 vCPUs (Intel Xeon)."]}